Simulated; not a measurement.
{"material": "ZrO2 with La on 6.25% of the cation sites and compensating vacancies on 1.56% of the O sites, as a (001) film at 0% biaxial strain", "series": ["Fluorite oxides with 2 La on cation sites and 1 anion vacancy, in a cell of 32 formula units, as a (001) film at 0% strain: the host changes", "ZrO2 with 2 X on cation sites and 1 anion vacancy, in a cell of 32 formula units, as a (001) film at 0% strain: the element X changes", "ZrO2 with 2n La on cation sites and n anion vacancies, in a cell of 32 formula units, as a (001) film at 0% strain: the number n changes", "ZrO2 with 2 La on cation sites and 1 anion vacancy, in a cell of 32 formula units, as a (001) film: the strain changes"], "method": "Plane-wave PAW DFT in our DFT code, with static nuclei, in a neutral periodic cell of 32 formula units, Zr30La2O63. Structures were searched with the learned potential PET-MAD, which also proposed the steps, and relaxed on r²SCAN+rVV10's forces at the k-point (¼, ¼, ¼). Values in r²SCAN, PBEsol and LDA are each relaxed again in that functional, on its own lattice, and HSE06's are single points on the r²SCAN+rVV10 structures. Energies, gaps and charges are taken on four k-points that include Γ, after a search for lower electronic states, which also tries spin in the main method, and in the others if the gap is narrow. A gap is between the last filled and the first empty level there, a defect's included. The smooth cutoff is centred at 570 eV, or 510 eV in HSE06. The film is a bulk cell with no surfaces, whose plane is held at this strain from the same composition's stress-free polar phase (positive is tensile). It can stretch and shear out of that plane. The polar phase's long axis is a, its polar and spacer layers alternate along b, and its polar axis is c. Space groups are those of the pure oxides. The starting state was tested for a plateau by relaxing its atoms further, towards 0.001 eV/Å, and then its cell if they moved, and any fall of over 0.5 meV per formula unit was kept. The reversed states and any minimum on a route weren't tested so. The cations are in one fixed quasi-random arrangement. Coordinations are Hoppe's effective ones, with their weighted bond lengths. The dopants' and vacancies' sites aren't searched again in the reversed state, so it can differ in energy. Uniform reversal is a climbing elastic band on which the rows of anions along c are held in step, as is the ions' net shift along a and b. The atoms are otherwise free. A barrier is its top over the starting state. That top wasn't tested for a second unstable direction, so a lower way may lie beside it. The polarisation is half the charge that a reversal moves along c, by Berry phases. Those phases, and the images' and the reversed state's energies, are at (¼, ¼, ¼). The steepest slope is the field along c at which the band's own path would run downhill throughout. Nothing is relaxed in a field, so it only estimates the intrinsic coercive field. Real films switch by nuclei and moving walls, at lower fields. The free path holds no atoms, and its barrier depends on the cell's size. It was searched with PET-MAD, on which its way between the saddles rests. The other methods have only the saddle that is highest in the main one.", "known_errors": ["The checks against measurements give mean differences, for r²SCAN+rVV10 unless another method is named. Our marks were set beforehand. A value's is in brackets, and changes between compositions or stresses have to be within 50% of their size, with 80% going the right way.", "The polarisation by the tetragonal route, against spontaneous ones inferred from Y-doped HfO2 films: 12% off on 3 values (mark 20%). This met our marks.", "That polarisation, against √3 times the remanent one of (111) HfO2 films with Ce, Y or Zr: 2.1 times as large on 5 values (mark 20%); the changes are 46% off; 2 of 2 go the right way. This missed our marks. A remanent value counts only the part of a film that is polar and switches.", "The steepest slope of a uniform reversal's energy against its polarisation, on the route where it's least, against the coercive fields along c of (111) HfO2 films with Ce, Y or Zr: 7.7 times as large on 5 values (mark 50%). This missed our marks. Films switch by nuclei and moving walls.", "Barriers have no measured values. Other dopants weren't checked, nor the effects of vacancies or strain.", "VASP's r²SCAN+rVV10 differs by 4% on 22 barriers (of 74 meV per formula unit on average).", "In undoped crystals, on 24 barriers (of 106 meV per formula unit on average), the differences from the RPA are 5% for r²SCAN+rVV10, 7% for r²SCAN, 5% for PBEsol, 9% for LDA and 12% for HSE06.", "The free path is searched twice, the second time harder, and the lower sound one is kept. ", "Our DFT code warns that the Berry phases' mesh is coarse, but 2×2×4 k-points changed 15 polarisations by 0.3% at most.", "Another quasi-random arrangement of the dopants changed 48 uniform barriers by 11% on average, and 37 meV per formula unit at most."], "doubts": ["Some of these results are doubtful; see the notes after them."], "starting_state": {"r²SCAN+rVV10": {"a_b_c_A": [5.3, 5.087, 5.129], "angles_deg": [89.8, 89.9, 90.0], "volume_per_cation_site_A3": 34.57, "by_element": {"La": {"coordination": 6.6, "bond_A": 2.396, "bader_charge_e": 2.14}, "Zr": {"coordination": 6.6, "bond_A": 2.144, "bader_charge_e": 2.68}, "O": {"coordination": 3.3, "bond_A": 2.149, "bader_charge_e": -1.35}}, "mean_anion_shifts_from_fluorite_A": {"tetragonal_along_a": 0.352, "polar_along_c": 0.275, "antipolar_along_c": 0.271}, "mean_stress_in_the_plane_GPa": 0.0}, "gap_eV": {"r²SCAN+rVV10": 3.84, "HSE06": 4.9}}, "uniform_reversal": {"by the tetragonal structure": {"motion": "The threefold oxygens go back through their fluorite sites, and the same layers end polar.", "barrier_meV_per_formula_unit": {"r²SCAN+rVV10": 44.3, "r²SCAN": 42.7, "PBEsol": 40.5, "HSE06": 41.2}, "polarisation_uC_per_cm2": {"r²SCAN+rVV10": 44.3, "r²SCAN": 43.2, "PBEsol": 45.7}, "steepest_slope_as_a_field_there_and_back_MV_per_cm": {"r²SCAN+rVV10": [7.0, 2.6], "r²SCAN": [9.6, 5.5], "PBEsol": [6.6, 3.0]}, "reversed_state's_energy_meV_per_formula_unit": {"r²SCAN+rVV10": 39.1, "r²SCAN": 37.7, "PBEsol": 34.7}, "r²SCAN+rVV10": {"tetragonal_minimum": "yes", "anions'_mean_travel_against_the_cations_A": 0.492, "effective_charge_of_an_anion_over_that_travel_e": -1.97, "images": {"charge_switched_uC_per_cm2": [0.0, 5.9, 12.4, 20.1, 28.8, 37.3, 45.7, 51.2, 58.1, 66.2, 73.1, 81.7, 88.6], "energy_meV_per_formula_unit": [0.0, 5.3, 15.1, 24.4, 28.2, 25.5, 22.0, 26.9, 35.1, 41.7, 44.1, 41.4, 39.1], "largest_force_left_eV_per_A": 0.06}}, "top": {"r²SCAN+rVV10": {"a_b_c_A": [5.3, 5.087, 5.138], "angles_deg": [91.2, 89.5, 90.0], "volume_per_cation_site_A3": 34.62, "by_element": {"La": {"coordination": 7.0, "bond_A": 2.385, "bader_charge_e": 2.14}, "Zr": {"coordination": 6.3, "bond_A": 2.139, "bader_charge_e": 2.69}, "O": {"coordination": 3.2, "bond_A": 2.148, "bader_charge_e": -1.35}}, "mean_anion_shifts_from_fluorite_A": {"tetragonal_along_a": 0.304, "polar_along_c": -0.129, "antipolar_along_c": -0.111}, "mean_stress_in_the_plane_GPa": -0.5}, "gap_eV": {"r²SCAN+rVV10": 3.92, "HSE06": 5.0}}}, "with the layers changing roles": {"motion": "The spacer layers turn polar as the polar ones turn into spacers. Halfway is the Pbcn structure, or the tetragonal one where the antipolar shift vanishes.", "barrier_meV_per_formula_unit": {"r²SCAN+rVV10": 32.4, "r²SCAN": 32.8, "PBEsol": 30.4, "HSE06": 30.4}, "polarisation_uC_per_cm2": {"r²SCAN+rVV10": 38.1, "r²SCAN": 36.9, "PBEsol": 38.9}, "steepest_slope_as_a_field_there_and_back_MV_per_cm": {"r²SCAN+rVV10": [8.0, 2.4], "r²SCAN": [7.5, 3.6], "PBEsol": [7.5, 2.5]}, "reversed_state's_energy_meV_per_formula_unit": {"r²SCAN+rVV10": 25.4, "r²SCAN": 21.7, "PBEsol": 21.1}, "antipolar_shift_near_halfway_A": {"r²SCAN+rVV10": 0.06, "r²SCAN": 0.07, "PBEsol": 0.06}, "r²SCAN+rVV10": {"anions'_mean_travel_against_the_cations_A": 0.423, "effective_charge_of_an_anion_over_that_travel_e": -1.97, "images": {"charge_switched_uC_per_cm2": [0.0, 4.4, 8.8, 13.4, 18.5, 23.8, 29.2, 34.7, 40.2, 45.8, 50.6, 55.2, 59.3, 63.6, 68.1, 72.3, 76.3], "energy_meV_per_formula_unit": [0.0, 2.6, 8.8, 16.8, 24.1, 29.2, 31.7, 32.2, 31.9, 31.7, 32.2, 32.3, 31.5, 30.3, 28.7, 26.6, 25.4], "largest_force_left_eV_per_A": 0.06}}, "top": {"r²SCAN+rVV10": {"a_b_c_A": [5.3, 5.087, 5.134], "angles_deg": [90.0, 91.6, 90.0], "volume_per_cation_site_A3": 34.59, "by_element": {"La": {"coordination": 7.1, "bond_A": 2.399, "bader_charge_e": 2.14}, "Zr": {"coordination": 6.2, "bond_A": 2.136, "bader_charge_e": 2.69}, "O": {"coordination": 3.1, "bond_A": 2.145, "bader_charge_e": -1.35}}, "mean_anion_shifts_from_fluorite_A": {"tetragonal_along_a": 0.295, "polar_along_c": -0.031, "antipolar_along_c": 0.079}, "mean_stress_in_the_plane_GPa": -0.3}, "gap_eV": {"r²SCAN+rVV10": 4.03, "HSE06": 5.11}}}, "across the cation planes": {"motion": "The threefold oxygens go on through a plane of cations, by the Pbcm structure. That moves charge the opposite way to the other two routes.", "barrier_meV_per_formula_unit": {"r²SCAN+rVV10": 126.3, "r²SCAN": 137.7, "PBEsol": 129.1, "LDA": 126.9, "HSE06": 155.7}, "polarisation_uC_per_cm2": {"r²SCAN+rVV10": 65.5, "r²SCAN": 67.0, "PBEsol": 65.9, "LDA": 65.9}, "steepest_slope_as_a_field_there_and_back_MV_per_cm": {"r²SCAN+rVV10": [14.4, 13.9], "r²SCAN": [15.0, 14.7], "PBEsol": [14.9, 14.5], "LDA": [15.3, 14.8]}, "reversed_state's_energy_meV_per_formula_unit": {"r²SCAN+rVV10": 5.1, "r²SCAN": 5.4, "PBEsol": 4.5, "LDA": 4.2}, "r²SCAN+rVV10": {"anions'_mean_travel_against_the_cations_A": 0.709, "effective_charge_of_an_anion_over_that_travel_e": -2.02, "images": {"charge_switched_uC_per_cm2": [0.0, 8.0, 18.0, 30.8, 47.2, 65.7, 83.0, 98.7, 112.3, 123.0, 131.0], "energy_meV_per_formula_unit": [0.0, 7.6, 36.0, 73.1, 109.8, 126.3, 112.5, 78.1, 38.3, 12.3, 5.1], "largest_force_left_eV_per_A": 0.04}}, "top": {"r²SCAN+rVV10": {"a_b_c_A": [5.3, 5.087, 5.031], "angles_deg": [90.7, 90.0, 90.0], "volume_per_cation_site_A3": 33.91, "by_element": {"La": {"coordination": 6.6, "bond_A": 2.417, "bader_charge_e": 2.13}, "Zr": {"coordination": 6.1, "bond_A": 2.132, "bader_charge_e": 2.67}, "O": {"coordination": 3.0, "bond_A": 2.127, "bader_charge_e": -1.34}}, "mean_anion_shifts_from_fluorite_A": {"tetragonal_along_a": 0.354, "polar_along_c": 0.619, "antipolar_along_c": 0.618}, "mean_stress_in_the_plane_GPa": 0.9}, "gap_eV": {"r²SCAN+rVV10": 3.8, "HSE06": 4.83}}}}, "easiest_uniform_route": {"r²SCAN+rVV10": "with the layers changing roles", "r²SCAN": "with the layers changing roles", "PBEsol": "with the layers changing roles", "HSE06": "with the layers changing roles"}, "lowest_free_path_found": {"search": "PET-MAD relaxed 14 paths, towards 3 reversed states. The one that was kept, by its r²SCAN+rVV10 top, began as the route with the layers changing roles, taken as a moving front. It has 1 high summit in PET-MAD, of which r²SCAN+rVV10 refined 1.", "barrier_meV_per_formula_unit": {"r²SCAN+rVV10": 26.1, "r²SCAN": 24.9, "LDA": 19.2, "HSE06": 24.2}, "r²SCAN+rVV10": {"barrier_eV_per_cell": 0.84, "barrier_over_the_lowest_uniform_one": 0.81, "rows_of_oxygen_at_the_top": {"under a fifth of the way": 4, "on their way": 6, "over four fifths of the way": 6}}, "top": {"r²SCAN+rVV10": {"a_b_c_A": [5.3, 5.087, 5.134], "angles_deg": [90.3, 91.6, 90.0], "volume_per_cation_site_A3": 34.59, "by_element": {"La": {"coordination": 7.2, "bond_A": 2.411, "bader_charge_e": 2.14}, "Zr": {"coordination": 6.2, "bond_A": 2.135, "bader_charge_e": 2.69}, "O": {"coordination": 3.2, "bond_A": 2.145, "bader_charge_e": -1.35}}, "mean_anion_shifts_from_fluorite_A": {"tetragonal_along_a": 0.295, "polar_along_c": -0.003, "antipolar_along_c": 0.067}, "mean_stress_in_the_plane_GPa": -0.2}, "gap_eV": {"r²SCAN+rVV10": 4.27, "HSE06": 5.35}}}, "changes": {"from": "ZrO2 with La on 6.25% of the cation sites and compensating vacancies on 1.56% of the O sites, stress-free", "the barrier to uniform reversal by the tetragonal structure, in meV per formula unit": {"r²SCAN+rVV10": -2.8, "r²SCAN": -5.0, "PBEsol": -2.5, "HSE06": -3.2, "methods_agree_on_the_sign": "yes among these, but there is no value in LDA"}, "the barrier to uniform reversal with the layers changing roles, in meV per formula unit": {"r²SCAN+rVV10": -4.5, "r²SCAN": -1.8, "HSE06": -4.2, "methods_agree_on_the_sign": "too close to tell among these, but there is no value in LDA", "note": "The other case's record lists a doubt on this."}, "the barrier to uniform reversal across the cation planes, in meV per formula unit": {"r²SCAN+rVV10": 2.6, "r²SCAN": 3.2, "PBEsol": 2.7, "LDA": 2.4, "HSE06": 3.1, "methods_agree_on_the_sign": "yes"}, "the barrier on the lowest free path found, in meV per formula unit": {"r²SCAN+rVV10": -4.5, "r²SCAN": -4.2, "LDA": -6.1, "HSE06": -3.1, "methods_agree_on_the_sign": "yes among these, but there is no value in PBEsol"}, "the polarisation that reverses by the tetragonal structure, in μC/cm²": {"r²SCAN+rVV10": -1.1, "r²SCAN": -0.5, "PBEsol": -0.5, "methods_agree_on_the_sign": "yes among these, but there is no value in LDA"}, "the polarisation that reverses across the cation planes, in μC/cm²": {"r²SCAN+rVV10": 0.1, "r²SCAN": 0.2, "PBEsol": 0.2, "LDA": 0.2, "methods_agree_on_the_sign": "too close to tell"}}, "r²SCAN+rVV10_structure_at_the_top_with_the_layers_changing_roles": {"cell_A": [[10.6, 0.0, 0.0], [0.0, 10.173, 0.0], [-0.283, -0.007, 10.264]], "fractional_positions": {"La": "0.9985 0.9956 0.0217; 0.2525 0.4956 0.2609", "Zr": "0.0025 0.0043 0.5176; 0.9891 0.2563 0.2759; 0.9924 0.2601 0.7720; 0.0020 0.5071 0.0110; 0.0104 0.4992 0.5154; 0.9920 0.7525 0.2725; 0.9962 0.7519 0.7594; 0.2410 0.9973 0.2798; 0.2421 0.9928 0.7649; 0.2411 0.2311 0.9989; 0.2594 0.2517 0.5213; 0.2413 0.5005 0.7761; 0.2616 0.7639 0.0267; 0.2596 0.7483 0.5183; 0.4990 0.0164 0.0259; 0.5064 0.0034 0.5264; 0.5052 0.2466 0.2823; 0.4922 0.2606 0.7778; 0.5051 0.5222 0.0089; 0.5049 0.5080 0.5212; 0.5036 0.7635 0.2762; 0.4923 0.7642 0.7748; 0.7475 0.0020 0.2698; 0.7485 0.9893 0.7682; 0.7511 0.2439 0.0146; 0.7535 0.2457 0.5250; 0.7364 0.5003 0.2722; 0.7433 0.4934 0.7709; 0.7550 0.7467 0.0107; 0.7567 0.7441 0.5141", "O": "0.1608 0.1203 0.1382; 0.0921 0.1154 0.3773; 0.1640 0.1140 0.6235; 0.1120 0.1291 0.8745; 0.0845 0.3670 0.1435; 0.1411 0.3645 0.4077; 0.0967 0.3761 0.6532; 0.1446 0.3761 0.9001; 0.1594 0.6112 0.0948; 0.1002 0.6234 0.3830; 0.1655 0.6174 0.6272; 0.0852 0.6067 0.8583; 0.1189 0.8530 0.1577; 0.1517 0.8752 0.4042; 0.0984 0.8743 0.6443; 0.1513 0.8626 0.8861; 0.4012 0.1756 0.1238; 0.3514 0.1332 0.3833; 0.4138 0.1366 0.6358; 0.3517 0.1247 0.8794; 0.4040 0.3737 0.4020; 0.3463 0.3793 0.6532; 0.3899 0.3791 0.9130; 0.4080 0.6490 0.1325; 0.3634 0.6398 0.3940; 0.4147 0.6346 0.6398; 0.3508 0.6334 0.8859; 0.3554 0.9044 0.1453; 0.4027 0.8851 0.3976; 0.3524 0.8794 0.6478; 0.3987 0.8823 0.9019; 0.6434 0.1401 0.1510; 0.6046 0.1186 0.3984; 0.6595 0.1208 0.6446; 0.5969 0.1385 0.8996; 0.5451 0.4055 0.1651; 0.6513 0.3693 0.3972; 0.5951 0.3744 0.6509; 0.6417 0.3867 0.9056; 0.6559 0.6311 0.1359; 0.6022 0.6238 0.3887; 0.6642 0.6153 0.6323; 0.6047 0.6369 0.8842; 0.5958 0.8931 0.1534; 0.6530 0.8721 0.3957; 0.6008 0.8729 0.6490; 0.6442 0.8871 0.9031; 0.8837 0.1365 0.1534; 0.8481 0.1257 0.4013; 0.9121 0.1300 0.6431; 0.8439 0.1247 0.8875; 0.8223 0.3816 0.1469; 0.8959 0.3792 0.3997; 0.8473 0.3750 0.6526; 0.8933 0.3666 0.9028; 0.9111 0.6354 0.1302; 0.8484 0.6305 0.3785; 0.9107 0.6316 0.6250; 0.8467 0.6150 0.8897; 0.8420 0.8727 0.1486; 0.9016 0.8791 0.3915; 0.8483 0.8804 0.6349; 0.8839 0.8585 0.8796"}}, "notes_on_the_results": {"doubts": ["In LDA, the reversed state of the route by the tetragonal structure relaxed to a structure nearer to the tetragonal phase. It ended 0.21 Å rms from the pure tetragonal phase, with 1 atom over 0.7 Å from its sites, and 12% of the way to the antipolar phase.", "In LDA, the reversed state of the route with the layers changing roles distorted past our own limits for counting it as that phase, or changed its variant. It ended 0.32 Å rms from the pure polar phase, with 4 atoms over 0.7 Å from its sites, and 45% of the way to the tetragonal phase.", "In PBEsol no saddle was found near the free path's top, so it has no value there."]}, "run_times": ["tighter r²SCAN+rVV10 relaxations of the phases in our DFT code, 6 runs (95 atoms): 58 to 108 s each on 8 vCPUs (AMD EPYC, AMD EPYC 9755, Intel Xeon 6975P-C).", "one route's r²SCAN+rVV10 relaxations and elastic bands in our DFT code, with starts and steps from PET-MAD, 3 runs (95 atoms): 621 to 1,607 s each on 8 vCPUs (AMD EPYC 9755).", "a search for paths with PET-MAD, and its r²SCAN+rVV10 saddles in our DFT code, 2 runs (95 atoms): 1,123 to 1,762 s each on 16 vCPUs (AMD EPYC 9755, Intel Xeon 6975P-C).", "r²SCAN+rVV10 single points in our DFT code, with a search for lower electronic states and Bader charges (95 atoms): 1,629 s on 8 vCPUs (AMD EPYC 9755).", "the phases, bands and saddle relaxed again in r²SCAN, in our DFT code, with steps from PET-MAD (95 atoms): 2,846 s on 8 vCPUs (Intel Xeon 6975P-C).", "tighter r²SCAN relaxations of the phases in our DFT code (95 atoms): 469 s on 8 vCPUs (AMD EPYC 9755).", "r²SCAN single points in our DFT code, with a search for lower electronic states (95 atoms): 735 s on 8 vCPUs (AMD EPYC 9755).", "the phases, bands and saddle relaxed again in PBEsol, in our DFT code, with steps from PET-MAD (95 atoms): 1,840 s on 8 vCPUs (AMD EPYC 9755).", "tighter PBEsol relaxations of the phases in our DFT code (95 atoms): 214 s on 8 vCPUs (AMD EPYC 9755).", "PBEsol single points in our DFT code, with a search for lower electronic states (95 atoms): 142 s on 8 vCPUs (AMD EPYC 9755).", "the phases, bands and saddle relaxed again in LDA, in our DFT code, with steps from PET-MAD (95 atoms): 1,086 s on 8 vCPUs (AMD EPYC 9755).", "tighter LDA relaxations of the phases in our DFT code (95 atoms): 195 s on 8 vCPUs (AMD EPYC 9755).", "LDA single points in our DFT code, with a search for lower electronic states (95 atoms): 130 s on 8 vCPUs (AMD EPYC 9755).", "HSE06 single points in our DFT code, with a search for lower electronic states, 3 runs (95 atoms): 13 to 64 s each on one H100.", "r²SCAN+rVV10 single points in our DFT code, with a search for lower electronic states and Berry phases (95 atoms): 2,474 s on 8 vCPUs (Intel Xeon 6975P-C).", "r²SCAN single points in our DFT code, with a search for lower electronic states and Berry phases (95 atoms): 2,062 s on 8 vCPUs (AMD EPYC 9755).", "PBEsol single points in our DFT code, with a search for lower electronic states and Berry phases (95 atoms): 460 s on 8 vCPUs (AMD EPYC 9755).", "LDA single points in our DFT code, with a search for lower electronic states and Berry phases (95 atoms): 134 s on 8 vCPUs (AMD EPYC 9755)."]}